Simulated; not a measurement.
{"formula": "UAuGa", "space_group": "P6_3/mmc", "property": "optical response and colour of a metal", "method": {"name": "r²SCAN", "program": "dft", "known_error": "In our tests on 21 metals, its reflectance near 633 nm missed the measured one by 4 percentage points in the median, but by 19 to 28 in copper, TiN and AuAl₂, and in an earlier test by 38 in VN."}, "notes": ["The spectrum is that of independent particles, without local fields or spin–orbit coupling. The free electrons' damping isn't calculated, but taken as 0.1 eV. The transitions between bands are smeared by 0.1 eV, and their lifetimes, which would smooth peaks and dips, are left out.", "A reflectance is a flat surface's at normal incidence, and the colour is that of its mirror reflection in daylight. They and ε are means over polarisations. The film is free-standing and has that mean ε, and the sunlight is AM1.5G. The sphere is far smaller than the wavelength, and a value for a range is a mean over photon energy.", "The lowest plasmon is taken as the first energy at which ε₁ rises through zero with an ε₂ under 2, or under 5 if that zero is sharp. The strongest peak of energy loss can lie far higher. Over 8 eV ε₁ often grazes zero, so the plasmon can be many eV wide, and another zero could have counted. Its energy hasn't been tested against measurement.", "The remaining notes are on the crystal's structure and ground state.", "A partly filled 5f shell has several states in r²SCAN, and a calculation can end in one that is up to 0.1 eV per atom above the lowest, with another gap and another ranking of the magnetic orders. In our tests, r²SCAN's volumes for metals with moments on uranium ran from 4% too small to 7% too large.", "DFT can miss strong correlation in the 5f bands of uranium, so the real states at the Fermi level may be quite different.", "r²SCAN can give a metal moments that are too large, or that the real one lacks, and can choose the wrong order."], "caution": "The crystal's structure or ground state is in some doubt; see the notes after the results.", "values": {"unscreened_plasma_energy_of_free_electrons_eV": 2.08, "polarisation_of_plasmon_and_onset": "along c", "lowest_plasmon_eV": 14.63, "interband_onset_eV": null, "reflectance_percent": {"450 nm": 58, "550 nm": 59, "633 nm": 59, "650 nm": 59}, "permittivity_at_633_nm": {"ε1": 1.7, "ε2": 31}, "interband_ε2": {"0.5 eV": 56, "0.75 eV": 56, "1 eV": 47, "1.25 eV": 42, "1.5 eV": 36, "2 eV": 30, "3 eV": 20, "5 eV": 8.9}, "colour_CIELAB": {"L*": 81, "a*": 1, "b*": 0, "C*": 1}, "sunlight_absorbed_by_an_opaque_piece_percent": 39, "daylight_through_a_10_nm_film_percent": 16, "width_of_hyperbolic_range_eV": null, "absorption_of_a_small_sphere_in_water_um2_per_um3": {"400 to 700 nm": 11, "700 to 1350 nm": 3.4}, "mean_interband_ε2_from_800_to_2500_nm": 47}, "structure": {"cell": {"a": 4.799, "c": 5.945}, "sites": [["U", "2a", 0, 0, 0], ["Au", "2c", "1/3", "2/3", 0.25], ["Ga", "2d", "1/3", "2/3", 0.75]], "relaxed_in": "r²SCAN", "starting_structure": "a calculated one from the Materials Project"}, "ground_state": {"method": "r²SCAN", "program": "dft", "energy_above_hull_meV_per_atom": 0, "magnetic_order": "antiferromagnetic"}, "notes_on_the_results": {"notes": ["The free electrons' plasma energy is 2.08 eV (1.6 across c and 2.8 along c). The plasmon is given for light polarised along c, where the crystal conducts best. That polarisation's ε₁ first rises through zero at 0.26 eV, but with an ε₂ of 126 that is too damped to count as a plasmon. The lowest zero that is sharp, or has little loss, is the plasmon at 14.63 eV.", "For light polarised along c, the ε₂ of the transitions between bands is already over 1 at 0.3 eV, the lowest energy that is looked at, so no onset is given. A clear window, in which it stays under 1 just above the plasmon, is looked for only where the plasmon lies under 5 eV.", "At 633 nm, depending on the polarisation, the reflectance runs from 58 to 62%, a contrast of 3 points by the unrounded values.", "The absorption of a small sphere of it in water has no strong, clear peak between 0.5 and 5 eV, but rises to 57 μm² per μm³ by 5 eV. The sphere's plasmon needs ε₁ near −3.5 and a small ε₂.", "From 2.00 eV to 2.77 eV, ε₁ is negative for one polarisation and positive for another, and that is the widest of several such stretches. But to count as hyperbolic it has to be larger in size than ε₂ in both, and no such range is 0.05 eV wide. Within that stretch it comes nearest at 2.60 eV, where ε is −3.5 + 20i across c and 3.9 + 28i along c.", "r²SCAN puts the filled d bands of Au too high, so any transitions from them begin too low, in a true metal by some tenths of an eV. These are the figures of the magnetic order that is given, and can change much with that order. The plasma energy and colour can be far off if the moments are false. Correlation, which makes the electrons of a narrow f band heavier, is left out, so the real plasma energies are probably lower. Its magnetic order, with its orbitals, has less symmetry than the structure, and so adds to any difference between polarisations. Domains, or warmth, would average that part out. r²SCAN misplaces the f levels of uranium, so the transitions from or to them are unreliable.", "The order of its spins splits polarisations that the structure makes alike, so its contrast between polarisations and any hyperbolic range may owe something to that order, and aren't given as values.", "The remaining notes are on the crystal's structure and ground state.", "The ground state's moments on uranium are the spins alone, without the orbital moments that spin–orbit coupling brings. The real moments on uranium, and their order, may be quite different, and in many such metals they vanish."]}, "run_times": {"this_property": ["r²SCAN single point with independent-particle optics (12 atoms, 378 k-points, 117 empty bands, k·p interpolation between the k-points, spin-polarised): 2.2 h on 16 vCPUs (Intel Xeon)."]}}